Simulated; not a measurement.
{"formula": "LiInGeO4", "space_group": "Pnma", "property": "elastic stiffness", "method": {"name": "r²SCAN, from the stresses under strains of about 1% with the atoms relaxed, at 0 K", "program": "dft", "known_error": "In our tests of r²SCAN on semiconductors and insulators without moments, the bulk modulus was typically 6% from the measured one (167 crystals), and the shear modulus 4%, mostly too high (57)."}, "notes": ["The constants are the independent ones, in Voigt's notation, with x along a and y in the plane of a and b.", "The first three moduli are a polycrystal's, as Hill's means of Reuss's and Voigt's bounds, and they give the sound speeds and the Debye temperature. The hydrostatic bulk modulus is a single crystal's, in the limit of zero pressure. The minimum conductivity is Cahill's estimate of what vibrations alone would carry in the same solid fully disordered, at high temperature, and isn't the crystal's.", "An elastically stable crystal can still have unstable vibrations.", "The remaining notes are on the crystal's structure and ground state.", "The gap in r²SCAN is typically 20 to 30% too narrow, by our tests."], "structure": {"cell": {"a": 10.738, "b": 6.088, "c": 4.999}, "sites": [["Li", "4a", 0, 0, 0], ["In", "4c", 0.2282, 0.25, 0.4912], ["Ge", "4c", 0.4135, 0.25, 0.9395], ["O", "4c", 0.0599, 0.25, 0.712], ["O", "4c", 0.4064, 0.25, 0.2847], ["O", "8d", 0.166, 0.5317, 0.2721]], "relaxed_in": "r²SCAN", "starting_structure": "a calculated one from the Materials Project"}, "values": {"bulk_modulus_GPa": 104, "shear_modulus_GPa": 56.9, "young_modulus_GPa": 144, "poisson_ratio": 0.27, "elastically_stable": true, "elastic_constants_GPa": {"C11": 184, "C12": 67.0, "C13": 60.6, "C22": 186, "C23": 51.3, "C33": 204, "C44": 46.8, "C55": 54.6, "C66": 54.3}, "density_g_per_cm3": 5.25, "hydrostatic_bulk_modulus_GPa": 104, "bulk_modulus_bounds_GPa": [104, 104], "shear_modulus_bounds_GPa": [56.2, 57.5], "universal_anisotropy_index": 0.11, "bulk_over_shear_modulus": 1.82, "young_moduli_along_x_y_z_GPa": [151, 157, 179], "linear_compressibilities_along_x_y_z_per_TPa": [3.18, 3.37, 3.11], "longitudinal_sound_speed_km_per_s": 5.84, "transverse_sound_speed_km_per_s": 3.29, "mean_sound_speed_km_per_s": 3.66, "debye_temperature_K": 480, "minimum_lattice_thermal_conductivity_W_per_m_K": 1.3}, "ground_state": {"method": "r²SCAN", "program": "dft", "energy_above_hull_meV_per_atom": 0, "magnetic_order": "none"}, "run_times": {"this_property": ["r²SCAN relaxation in a fixed cell for the elastic constants, 5 runs (28 atoms, 60 k-points): from 13 s to 35 s (both of those: 5 steps) on 16 vCPUs, summing to 1.8 min.", "r²SCAN relaxation in a fixed cell for the elastic constants (28 atoms, 60 k-points, 4 steps): 4 s on one H100 GPU.", "r²SCAN relaxation in a fixed cell for the elastic constants (28 atoms, 60 k-points, 2 steps): 19 s on 4 vCPUs (Intel Xeon 6975P-C).", "Together these used 29 vCPU-minutes and 4 s of an H100."]}}